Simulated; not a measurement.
{"material": "amorphous Si₅₉Al₄₁ oxide", "family": "silicate glasses and oxynitrides", "design": {"base": "Si", "second": "Al", "second_percent": 41, "third": null, "third_percent": 0, "fourth": null, "fourth_percent": 0, "nitrogen": 0}, "nominal_atomic_percent": {"Al": 14.67, "O": 64.22, "Si": 21.11}, "method": "One cell of this glass, which learned potentials quenched from the melt and DFT then relaxed. One cell's values scatter about the glass's. Springs kept the hot anions from pairing. So fast a quench leaves more disorder than a real glass has, and the composition may really crystallise or unmix. VASP then calculated the cells in r²SCAN+rVV10 at one k-point, without spin. A cell counts as relaxed if no force is over 0.15 eV/Å. A learned potential proposes how the ions follow a strain or a field, and directions in which it slides are pinned. That can leave one cell's modulus a fifth too high. The moduli are Voigt's averages, an upper bound. Neighbours are counted within 1.32 times the cation's usual distance to its three nearest anions, and their means are over the cations. The mean bond length averages each kind of bond's median. The formation energy is from the elements' crystals and molecules, whose runs had their own cutoff and k-meshes, with no correction. The electrons' responses are plain r²SCAN's. The spectrum is of independent electrons on a finer mesh, with the empty bands raised by HSE06's shift. Tauc's line is fitted where α is 30,000 to 200,000 per cm, and no gap is given where it ends well below the cells' lowest transitions. The index is at 633 nm, from ε∞ in a finite field, with that spectrum's dispersion.", "check_against_measurements": {"summary": "Against measurements on dense films and bulk glasses of oxides and oxynitrides, this method's mean error, and its root-mean-square error in a change, were: density 1% low and 5% (45 cases); Young's modulus 18% low and 21% (29 cases); index 1% high and 3% (34 cases); dielectric constant κ 3% low and 37% (76 cases); Tauc gap 13% low and 23% (31 cases, and 1 with no value). Over amorphous materials of all sorts, they were 1% high and 2% for 50 bond lengths, and 1% high and 13% for 53 coordination numbers. No formation energy or thermal conductivity was compared.", "properties": {"density": {"bar": "met", "least_change_taken_as_resolved": "12%"}, "Young's modulus": {"bar": "missed, with an error in a change of 21% (23% among films), against a bar of 11% and 64% for predicting no change", "least_change_taken_as_resolved": "26%"}, "refractive index": {"bar": "missed, with an error in a change of 4.1% among films, against a bar of 3.5% and 19% for predicting no change", "least_change_taken_as_resolved": "7%"}, "dielectric constant κ": {"bar": "missed, with an error in a change of 37% (45% among films), against a bar of 15% and 90% for predicting no change", "least_change_taken_as_resolved": "45%"}, "Tauc gap": {"bar": "missed, with an error in a change of 23%, against a bar of 9% and 39% for predicting no change", "least_change_taken_as_resolved": "26%"}, "mean bond length": {"bar": "missed, with an error in a change of 2.7% among films, against a bar of 2% and 22% for predicting no change", "least_change_taken_as_resolved": "4%"}, "mean coordination number": {"bar": "missed, with an error in a change of 13% (15% among films), against a bar of 10% and 69% for predicting no change", "least_change_taken_as_resolved": "17%"}}}, "atoms_in_the_cell": {"Al": 16, "O": 66, "Si": 21}, "density_g_per_cm3": 2.57, "youngs_modulus_gpa": 90.29, "mean_coordination": 4.081, "mean_bond_length_angstrom": 1.693, "formation_energy_ev_per_atom": -3.018, "bulk_modulus_gpa": 53.849, "shear_modulus_gpa": 36.988, "failures": [], "structure_from_the_learned_potential": {"cubic_cell_side_angstrom": 11.075, "positions_angstrom": {"Al": [[8.644, 6.467, 7.531], [5.922, 0.088, 7.176], [0.983, 3.774, 6.403], [2.977, 11.02, 5.593], [7.095, 4.691, 9.548], [2.419, 9.776, 2.857], [3.533, 6.889, 2.055], [10.553, 5.131, 4.729], [7.983, 0.484, 4.633], [9.183, 2.568, 6.292], [9.786, 1.815, 0.691], [6.132, 2.458, 6.025], [10.894, 8.228, 8.443], [9.475, 0.14, 7.525], [1.044, 3.8, 0.006], [3.763, 9.674, 8.274]], "O": [[10.701, 2.729, 10.34], [1.283, 10.481, 5.758], [3.632, 8.813, 9.865], [9.266, 0.846, 5.857], [5.795, 1.87, 7.69], [7.048, 7.715, 3.112], [3.569, 8.449, 7.031], [5.359, 8.049, 5.156], [10.088, 6.777, 8.374], [9.326, 2.1, 8.006], [5.691, 9.76, 8.354], [6.53, 5.752, 4.886], [4.394, 5.728, 9.583], [2.355, 0.288, 2.257], [9.206, 0.322, 0.002], [2.046, 2.578, 0.727], [4.677, 7.273, 0.601], [3.218, 8.664, 1.697], [4.692, 6.508, 3.216], [4.942, 3.345, 5.298], [6.098, 3.335, 9.777], [1.387, 0.215, 10.932], [10.431, 3.552, 5.711], [10.796, 6.496, 3.353], [7.803, 9.357, 10.016], [10.938, 0.536, 8.758], [3.322, 1.311, 4.665], [9.006, 5.809, 5.728], [3.332, 9.557, 4.469], [8.558, 4.398, 3.644], [0.531, 4.285, 3.589], [8.03, 1.818, 3.559], [0.333, 9.168, 9.755], [2.632, 5.799, 7.652], [0.103, 4.829, 1.031], [8.629, 2.979, 1.264], [9.467, 8.524, 2.494], [3.793, 3.491, 8.451], [3.707, 3.411, 3.078], [7.635, 7.914, 7.74], [4.708, 10.347, 0.601], [2.719, 7.057, 5.188], [4.181, 10.921, 6.867], [1.016, 7.997, 7.008], [0.971, 8.88, 2.905], [7.488, 9.8, 1.464], [10.553, 8.54, 4.95], [11.046, 1.397, 1.767], [4.443, 1.251, 9.83], [6.724, 5.803, 10.798], [7.8, 10.649, 7.741], [2.232, 10.55, 8.495], [2.064, 6.1, 2.13], [7.883, 5.045, 8.133], [7.949, 9.97, 4.073], [6.715, 0.593, 10.873], [4.906, 1.936, 1.23], [0.774, 2.991, 7.949], [6.538, 0.783, 5.627], [10.299, 9.605, 7.278], [2.394, 3.543, 5.533], [1.929, 4.732, 9.936], [0.696, 5.577, 6.056], [6.361, 3.633, 2.534], [7.642, 3.444, 5.894], [4.556, 4.701, 0.964]], "Si": [[7.255, 9.253, 8.5], [3.132, 4.919, 8.933], [5.935, 7.014, 4.045], [10.745, 8.155, 3.374], [4.855, 3.397, 1.955], [7.842, 4.888, 5.029], [5.158, 0.774, 0.15], [4.978, 2.524, 8.97], [0.326, 9.276, 6.094], [4.069, 8.894, 0.287], [0.691, 5.347, 2.416], [1.467, 1.148, 1.228], [1.867, 6.617, 6.503], [3.536, 2.898, 4.633], [1.054, 10.593, 9.55], [7.908, 3.146, 2.672], [7.86, 10.551, 0.076], [7.964, 9.024, 2.796], [5.145, 5.82, 11.01], [3.796, 8.281, 5.47], [10.774, 2.201, 8.804]]}}, "structure_relaxed_by_dft": {"cubic_cell_side_angstrom": 11.031, "positions_angstrom": {"Al": [[8.628, 6.388, 7.531], [5.91, 0.067, 7.153], [0.969, 3.793, 6.385], [2.945, 10.995, 5.595], [7.191, 4.59, 9.603], [2.425, 9.75, 2.847], [3.519, 6.828, 2.033], [10.489, 5.101, 4.684], [7.943, 0.484, 4.6], [9.145, 2.557, 6.278], [9.752, 1.817, 0.692], [6.094, 2.446, 6.015], [10.85, 8.193, 8.441], [9.419, 0.135, 7.498], [1.027, 3.816, 11.023], [3.748, 9.616, 8.245]], "O": [[10.659, 2.717, 10.308], [1.253, 10.46, 5.756], [3.584, 8.776, 9.84], [9.221, 0.84, 5.83], [5.78, 1.847, 7.673], [7.027, 7.651, 3.084], [3.546, 8.379, 7.009], [5.336, 8.034, 5.111], [10.064, 6.73, 8.373], [9.27, 2.076, 7.99], [5.657, 9.688, 8.347], [6.49, 5.724, 4.892], [4.395, 5.746, 9.519], [2.378, 0.305, 2.241], [9.18, 0.317, 0.015], [2.034, 2.621, 0.752], [4.69, 7.248, 0.597], [3.215, 8.611, 1.709], [4.668, 6.446, 3.2], [4.924, 3.357, 5.286], [6.095, 3.303, 9.779], [1.401, 0.269, 10.881], [10.387, 3.538, 5.689], [10.755, 6.479, 3.33], [7.81, 9.295, 9.965], [10.896, 0.529, 8.721], [3.272, 1.343, 4.684], [8.965, 5.782, 5.724], [3.305, 9.546, 4.461], [8.532, 4.392, 3.633], [0.489, 4.246, 3.528], [8.006, 1.809, 3.508], [0.35, 9.138, 9.743], [2.612, 5.76, 7.592], [0.041, 4.846, 0.978], [8.579, 2.994, 1.218], [9.429, 8.502, 2.458], [3.802, 3.487, 8.414], [3.687, 3.417, 3.064], [7.589, 7.82, 7.711], [4.7, 10.298, 0.617], [2.688, 7.051, 5.131], [4.177, 10.848, 6.831], [1.003, 7.975, 6.987], [0.974, 8.865, 2.892], [7.428, 9.754, 1.447], [10.491, 8.513, 4.927], [11.002, 1.405, 1.785], [4.401, 1.247, 9.803], [6.742, 5.771, 10.759], [7.747, 10.578, 7.693], [2.235, 10.52, 8.452], [2.049, 6.041, 2.072], [7.942, 4.93, 8.157], [7.898, 9.923, 4.05], [6.689, 0.571, 10.782], [4.909, 1.922, 1.242], [0.77, 2.984, 7.916], [6.507, 0.783, 5.597], [10.233, 9.557, 7.274], [2.382, 3.615, 5.507], [1.94, 4.733, 9.894], [0.664, 5.58, 6.006], [6.335, 3.653, 2.524], [7.608, 3.419, 5.871], [4.537, 4.687, 0.932]], "Si": [[7.219, 9.172, 8.462], [3.14, 4.917, 8.884], [5.907, 6.971, 4.025], [10.701, 8.136, 3.351], [4.831, 3.396, 1.94], [7.802, 4.863, 5.024], [5.142, 0.764, 0.151], [4.972, 2.511, 8.951], [0.301, 9.244, 6.08], [4.058, 8.848, 0.297], [0.656, 5.327, 2.372], [1.473, 1.177, 1.239], [1.85, 6.603, 6.458], [3.511, 2.928, 4.623], [1.063, 10.564, 9.518], [7.878, 3.155, 2.644], [7.837, 10.493, 0.063], [7.921, 8.976, 2.772], [5.157, 5.801, 10.94], [3.776, 8.26, 5.44], [10.73, 2.189, 8.773]]}}, "run_times": ["melt and quench on the learned potential PET-MAD-S 1.6 (with VASP's single points, to correct its pressure), 6 runs (98 to 103 atoms): 2,719 to 3,945 s each on 4 vCPUs (Intel Xeon).", "r²SCAN+rVV10 relaxation in VASP, 6 runs (98 to 103 atoms): 172 to 401 s each on 16 vCPUs (AMD EPYC, Intel Xeon).", "r²SCAN response to a field in VASP, 4 runs (98 to 103 atoms): 1,221 to 1,732 s each on 16 vCPUs (AMD EPYC).", "r²SCAN+rVV10 force constants in VASP, 4 runs (98 to 103 atoms): 398 to 579 s each on 16 vCPUs (AMD EPYC, Intel Xeon).", "r²SCAN+rVV10 elastic constants in VASP, 6 runs (98 to 103 atoms): 615 to 995 s each on 16 vCPUs (AMD EPYC, Intel Xeon).", "HSE06 levels in VASP, 4 runs (98 to 103 atoms): 61 to 290 s each on 16 vCPUs (AMD EPYC, Intel Xeon).", "r²SCAN optical spectrum in VASP, 4 runs (98 to 103 atoms): 376 to 1,149 s each on 16 vCPUs (AMD EPYC, Intel Xeon).", "r²SCAN response to a field in VASP (again, by damped steps, as the Born charges had missed their sum rule), 2 runs (98 to 103 atoms): 1,344 to 1,380 s each on 16 vCPUs (AMD EPYC, Intel Xeon)."]}